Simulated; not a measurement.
{"material": "amorphous SiO₂/largely crystalline HfO₂ with an oxide layer of 50% Bi and 50% Ge", "family": "dipole layers between amorphous silica and largely crystalline hafnia", "design": {"dopant": "Ge", "codopant": "Bi", "share": 50}, "added_cations_1e14_per_cm2": {"Bi": 3.63, "Ge": 3.63}, "method": "Learned potentials made this structure. NEP89 quenched the two films, and PET-MAD relaxed them, and then, with every mass set to 25 u, melted the middle of the stack at 5000 K, held it at 3200 K for 4.5 ps, cooled it to 1400 K in 9 ps and then to 100 K, and relaxed it. r²SCAN at 500 eV (PAW, Γ point, dipole correction) then relaxed it for up to 12 steps, towards 0.12 eV/Å. Atoms tagged 0 stayed where the potentials put them, and those tagged 2 moved as one body. The undoped stacks' and crystalline oxides' values were calculated beforehand in the DFT code, with the same PAW files. A threshold shift is the vacuum step of a blank, which is the same stack with a layer of HfO₂, less this stack's.", "check_against_measurements": "This method missed its check: for six elements, differences between mean shifts were 0.32 V off, where 0.25 was allowed and predicting no change gives 0.44. That supports a large change's direction, and not its size. The other quantities are unchecked. No measured shift was compared for Bi. No measured shift was compared for Ge.", "limits": "There is no silicon channel, gate metal or fixed charge, and the layer was put at the interface by hand. The potentials have no explicit long-range electrostatics. PET-MAD's energies favour large dipoles more than r²SCAN's do, so it probably exaggerates differences between layers. The slab's free faces can set its gap. The melt's height is fixed by an assumed volume for each oxide, which the added thickness mostly repeats.", "note": "This is one small glass. Its step scatters from glass to glass by 0.6 to 1.2 V, depending on the layer, so only the mean of many is a prediction. A state's shares are as the DFT code divides it among the atoms, and another division would give other shares.", "zero_of_the_shifts": "The blank only adds HfO₂ to HfO₂, which should shift nothing, yet its vacuum step lies 0.26 ± 0.05 V from that of the stack with no layer, for an unknown cause. So the zero of these shifts is unsure by about that much, and those from the blank were mostly more negative than the measured ones.", "threshold_shift_of_all_cells_V": {"mean": -0.493, "standard_error": 0.067, "cells": 128, "mean_from_the_stack_with_no_layer": -0.228}, "r2SCAN": {"vacuum_step_hafnia_less_silica_eV": -0.914, "slab_gap_eV": 3.804, "highest_filled_state_shares": {"O": 0.8, "Si": 0.01, "Hf": 0.01, "Bi": 0.16, "Ge": 0.01}, "lowest_empty_state_shares": {"O": 0.43, "Si": 0.01, "Hf": 0.04, "Bi": 0.51, "Ge": 0.02}, "threshold_shift_V": -0.002, "largest_force_left_eV_per_angstrom": 0.152, "dopants": {"Bi": {"effective_coordination_number": 3.46, "oxygen_bond_angstrom": 2.188, "share_of_its_oxygens_on_Si": 0.07, "share_of_its_oxygens_on_Hf": 0.64}, "Ge": {"effective_coordination_number": 4.02, "oxygen_bond_angstrom": 1.767, "share_of_its_oxygens_on_Si": 0.07, "share_of_its_oxygens_on_Hf": 0.67}}, "Si_O_Si_bridges": 47, "oxygens_on_one_Si": 2, "O_O_bonds": 0}, "structure_from_the_learned_potentials": {"cell_angstrom": [10.5, 10.5, 30.0], "elements": "O O O O O O O O O O Si O O Si O Si O Si Si Si O O Si O Si Si O O O O O O O O O Si Si Si Si O O O O Si Si Si Si O O O O O O Si O Si Si Si O Si Si O O O Si O O O O O O O O O Hf O O Hf O O O O Hf Hf O Hf Hf O O O O O O O Hf Hf Hf O O O Hf O O O O Hf O O O O O Hf Hf O O O O Hf O O O Hf Hf O O Hf Hf O O O Hf O Hf O O Hf Hf O Hf O Hf O O O O O Bi Ge O Bi Ge O O O Ge O Ge Bi O O O Bi O O O O", "tags": "1111110101100110011011001100011111101000000011001010110101000101010000002122121222221111211211111221122111122212122222112121221122222111112122111111111111111111111111", "positions_angstrom": [[1.86, 5.98, 12.498], [4.562, 6.738, 12.977], [9.42, 10.226, 10.996], [1.357, 0.472, 10.18], [9.508, 3.575, 10.676], [10.263, 4.362, 13.098], [4.453, 9.65, 6.995], [0.516, 9.786, 16.436], [8.537, 1.467, 6.546], [9.892, 6.075, 11.192], [3.497, 5.682, 12.222], [7.376, 3.233, 5.233], [0.946, 4.693, 7.235], [3.665, 2.482, 12.641], [5.66, 0.066, 10.757], [6.876, 3.673, 9.156], [5.668, 2.308, 6.758], [5.789, 0.3, 12.347], [1.879, 2.004, 10.428], [7.638, 4.477, 6.274], [7.472, 4.825, 10.157], [6.97, 2.126, 9.682], [7.037, 1.801, 6.018], [3.736, 7.984, 9.054], [10.165, 3.084, 12.082], [10.427, 10.31, 9.738], [4.227, 7.091, 6.647], [0.634, 2.072, 6.826], [2.06, 8.692, 7.128], [9.268, 9.528, 13.424], [3.882, 4.148, 12.643], [3.846, 5.907, 10.632], [9.534, 1.746, 12.771], [9.808, 2.193, 16.213], [2.719, 5.207, 17.568], [10.15, 5.696, 7.259], [8.694, 8.028, 13.73], [1.544, 3.213, 7.564], [5.978, 0.838, 9.405], [6.539, 0.26, 5.641], [0.088, 8.867, 8.96], [5.784, 6.479, 8.624], [7.687, 3.846, 7.772], [4.573, 2.698, 7.884], [5.708, 7.845, 12.498], [4.769, 6.979, 9.801], [0.469, 8.68, 7.378], [9.09, 5.178, 6.133], [5.706, 7.733, 10.883], [5.279, 3.87, 8.799], [5.314, 9.361, 12.981], [10.352, 9.984, 6.603], [1.139, 2.687, 11.68], [8.914, 0.264, 12.433], [9.738, 0.863, 8.733], [0.204, 5.878, 12.602], [5.798, 6.813, 7.016], [9.105, 5.086, 10.172], [4.536, 1.378, 8.84], [9.944, 0.983, 7.133], [3.575, 8.362, 7.465], [7.291, 7.581, 12.947], [6.461, 5.6, 6.187], [3.362, 2.06, 11.067], [6.073, 9.755, 6.858], [7.353, 0.505, 12.635], [9.519, 5.755, 8.752], [6.605, 8.215, 6.706], [3.15, 3.108, 7.223], [6.627, 10.364, 8.274], [1.504, 2.949, 9.152], [10.481, 7.232, 6.861], [4.737, 1.356, 22.95], [6.409, 7.951, 20.765], [1.235, 8.077, 24.339], [1.232, 9.331, 22.756], [8.256, 8.082, 15.273], [6.483, 5.492, 23.239], [2.928, 7.992, 20.808], [1.237, 6.606, 22.951], [6.483, 4.118, 24.709], [8.231, 9.333, 22.756], [9.984, 5.494, 23.239], [4.736, 2.825, 24.341], [9.639, 7.268, 17.438], [0.953, 3.629, 20.7], [8.512, 3.412, 17.093], [9.956, 5.179, 21.115], [8.234, 6.608, 22.949], [8.315, 6.752, 19.842], [4.59, 2.512, 19.091], [1.238, 4.08, 22.759], [6.664, 10.489, 21.117], [1.317, 5.267, 19.597], [3.131, 6.335, 19.376], [1.352, 9.187, 20.655], [3.006, 1.371, 19.387], [2.986, 1.678, 24.767], [2.984, 4.119, 24.717], [3.266, 1.136, 17.113], [8.142, 4.304, 20.598], [9.98, 1.679, 24.766], [2.986, 6.929, 24.767], [6.37, 5.25, 21.088], [6.807, 7.148, 17.404], [6.358, 6.48, 19.205], [8.009, 1.752, 18.275], [6.484, 9.369, 24.714], [8.235, 1.361, 22.94], [4.734, 6.608, 22.948], [2.991, 0.071, 21.108], [9.982, 0.243, 23.24], [4.797, 3.767, 20.64], [6.483, 6.927, 24.766], [9.984, 6.929, 24.765], [4.74, 9.332, 22.754], [4.732, 4.08, 22.758], [2.984, 0.243, 23.239], [5.98, 10.34, 16.566], [2.83, 2.754, 20.929], [1.233, 1.356, 22.956], [4.733, 9.079, 20.599], [4.736, 8.077, 24.339], [9.748, 0.007, 21.105], [2.985, 9.37, 24.708], [8.234, 2.827, 24.335], [8.126, 1.199, 20.257], [9.582, 2.732, 20.474], [8.234, 4.085, 22.753], [6.489, 1.676, 24.764], [8.234, 8.078, 24.34], [9.983, 4.121, 24.71], [6.487, 0.24, 23.238], [3.379, 5.318, 21.082], [10.268, 7.96, 20.627], [10.227, 6.494, 19.158], [8.305, 8.699, 20.741], [1.46, 2.738, 18.794], [1.234, 2.829, 24.343], [4.508, 10.325, 19.027], [2.985, 5.491, 23.244], [9.979, 9.37, 24.711], [8.187, 9.807, 19.071], [4.842, 5.065, 18.956], [6.917, 2.954, 15.931], [6.83, 2.728, 20.729], [6.696, 4.384, 14.45], [1.647, 9.135, 17.518], [5.11, 1.682, 12.86], [4.345, 3.759, 16.932], [1.336, 4.059, 17.573], [7.666, 4.579, 18.654], [3.285, 8.938, 16.849], [1.941, 3.333, 16.101], [8.248, 6.845, 16.517], [5.113, 5.102, 15.474], [4.403, 10.264, 17.236], [1.275, 1.404, 15.446], [1.592, 10.27, 18.946], [2.722, 1.994, 13.806], [9.953, 6.989, 13.531], [8.094, 10.488, 17.021], [8.247, 5.233, 15.784], [4.664, 7.636, 19.073], [10.198, 4.638, 17.73], [1.479, 7.702, 18.623]]}, "structure_after_r2SCAN": {"cell_angstrom": [10.5, 10.5, 30.0], "elements": "O O O O O O O O O O Si O O Si O Si O Si Si Si O O Si O Si Si O O O O O O O O O Si Si Si Si O O O O Si Si Si Si O O O O O O Si O Si Si Si O Si Si O O O Si O O O O O O O O O Hf O O Hf O O O O Hf Hf O Hf Hf O O O O O O O Hf Hf Hf O O O Hf O O O O Hf O O O O O Hf Hf O O O O Hf O O O Hf Hf O O Hf Hf O O O Hf O Hf O O Hf Hf O Hf O Hf O O O O O Bi Ge O Bi Ge O O O Ge O Ge Bi O O O Bi O O O O", "tags": "1111110101100110011011001100011111101000000011001010110101000101010000002122121222221111211211111221122111122212122222112121221122222111112122111111111111111111111111", "positions_angstrom": [[1.914, 5.983, 12.474], [4.584, 6.723, 13.006], [9.613, 10.3, 11.08], [1.508, 0.392, 9.947], [9.548, 3.566, 10.673], [10.412, 4.3, 13.033], [4.453, 9.65, 6.995], [1.132, 9.784, 16.904], [8.537, 1.467, 6.546], [9.927, 6.051, 11.18], [3.551, 5.681, 12.221], [7.376, 3.233, 5.233], [0.946, 4.693, 7.235], [3.683, 2.518, 12.626], [5.606, 0.044, 10.731], [6.876, 3.673, 9.156], [5.668, 2.308, 6.758], [5.765, 0.246, 12.322], [1.893, 1.924, 10.366], [7.638, 4.477, 6.274], [7.493, 4.805, 10.162], [6.966, 2.124, 9.684], [7.037, 1.801, 6.018], [3.736, 7.984, 9.054], [10.163, 2.997, 12.072], [10.492, 10.319, 9.721], [4.227, 7.091, 6.647], [0.634, 2.072, 6.826], [2.06, 8.692, 7.128], [9.233, 9.506, 13.487], [3.928, 4.151, 12.606], [3.881, 5.919, 10.633], [9.369, 1.803, 12.868], [10.858, 2.245, 16.293], [3.742, 5.17, 17.843], [10.15, 5.696, 7.259], [8.747, 7.969, 13.802], [1.544, 3.213, 7.564], [5.978, 0.838, 9.405], [6.539, 0.26, 5.641], [0.088, 8.867, 8.96], [5.784, 6.479, 8.624], [7.687, 3.846, 7.772], [4.573, 2.698, 7.884], [5.746, 7.802, 12.543], [4.792, 6.998, 9.814], [0.469, 8.68, 7.378], [9.09, 5.178, 6.133], [5.753, 7.706, 10.916], [5.279, 3.87, 8.799], [5.312, 9.323, 12.984], [10.352, 9.984, 6.603], [0.97, 2.255, 11.619], [8.929, 0.254, 12.481], [9.738, 0.863, 8.733], [0.271, 5.851, 12.568], [5.798, 6.813, 7.016], [9.126, 5.069, 10.172], [4.536, 1.378, 8.84], [9.944, 0.983, 7.133], [3.575, 8.362, 7.465], [7.312, 7.569, 13.057], [6.461, 5.6, 6.187], [3.33, 2.129, 11.059], [6.073, 9.755, 6.858], [7.344, 0.425, 12.527], [9.519, 5.755, 8.752], [6.605, 8.215, 6.706], [3.15, 3.108, 7.223], [6.627, 10.364, 8.274], [1.504, 2.949, 9.152], [10.481, 7.232, 6.861], [5.652, 1.281, 23.313], [7.211, 7.941, 21.092], [2.149, 8.002, 24.703], [2.147, 9.256, 23.12], [8.503, 7.881, 15.39], [7.398, 5.418, 23.602], [3.628, 7.919, 21.034], [2.152, 6.531, 23.315], [7.398, 4.043, 25.073], [9.146, 9.258, 23.12], [10.899, 5.42, 23.602], [5.651, 2.751, 24.704], [10.144, 7.253, 17.558], [1.932, 3.68, 21.029], [9.54, 3.341, 17.327], [10.905, 5.171, 21.49], [9.149, 6.534, 23.312], [9.133, 6.746, 20.136], [5.584, 2.361, 19.563], [2.152, 4.005, 23.123], [7.734, 10.454, 21.476], [2.068, 5.211, 19.705], [3.913, 6.264, 19.688], [2.075, 9.245, 21.032], [3.935, 1.319, 19.728], [3.901, 1.603, 25.13], [3.899, 4.044, 25.081], [4.37, 1.186, 17.487], [9.124, 4.266, 20.963], [10.894, 1.605, 25.13], [3.901, 6.855, 25.13], [7.31, 5.176, 21.439], [7.4, 6.72, 17.669], [7.157, 6.426, 19.602], [9.204, 1.666, 18.534], [7.398, 9.295, 25.078], [9.15, 1.286, 23.304], [5.649, 6.533, 23.311], [3.887, -0.016, 21.468], [10.897, 0.168, 23.603], [5.685, 3.684, 21.016], [7.398, 6.852, 25.129], [10.899, 6.854, 25.128], [5.655, 9.258, 23.118], [5.646, 4.006, 23.122], [3.899, 0.169, 23.602], [6.925, 10.068, 17.007], [3.728, 2.651, 21.285], [2.148, 1.281, 23.32], [5.439, 8.952, 20.946], [5.651, 8.002, 24.702], [10.745, -0.059, 21.468], [3.899, 9.296, 25.071], [9.149, 2.752, 24.699], [9.127, 1.176, 20.557], [10.604, 2.695, 20.857], [9.149, 4.01, 23.117], [7.404, 1.602, 25.127], [9.148, 8.003, 24.704], [10.898, 4.046, 25.074], [7.401, 0.166, 23.602], [4.036, 5.188, 21.424], [11.131, 7.943, 20.699], [10.959, 6.466, 19.197], [9.122, 8.651, 21.076], [2.442, 2.753, 19.084], [2.149, 2.754, 24.707], [5.352, 10.201, 19.386], [3.9, 5.416, 23.607], [10.894, 9.296, 25.075], [9.12, 9.749, 19.404], [5.683, 4.997, 19.456], [7.939, 2.681, 16.251], [7.845, 2.673, 21.003], [7.614, 3.921, 14.641], [2.415, 9.097, 17.811], [5.049, 1.595, 12.873], [5.24, 3.591, 17.211], [2.322, 4.085, 17.858], [8.916, 4.496, 18.974], [4.039, 9.056, 17.079], [3.04, 3.265, 16.431], [8.779, 6.688, 16.651], [5.82, 4.468, 15.37], [5.325, 10.182, 17.59], [2.204, 1.4, 15.738], [2.494, 10.189, 19.272], [2.629, 2.14, 13.746], [10.009, 6.951, 13.496], [9.116, 10.32, 17.346], [8.975, 5.068, 15.966], [5.455, 7.549, 19.41], [11.198, 4.687, 17.688], [2.252, 7.516, 18.62]]}, "run_times": ["melt and quench of 2 cells with the learned potential PET-MAD, 64 runs (166 atoms): 2,166 to 7,622 s each on 4 vCPUs (AMD EPYC, Intel Xeon).", "r²SCAN relaxation, 128 runs (166 atoms): 136 to 1,329 s each on 16 vCPUs (AMD EPYC, Intel Xeon).", "HSE06 single point, 4 runs (166 atoms): 404 to 640 s each on 16 vCPUs (AMD EPYC, Intel Xeon)."]}